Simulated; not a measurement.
{"film": "amorphous In–Ga–Zn oxide (In:Ga:Zn = 1:3:2)", "defect": "one H in an oxygen vacancy", "method": "Plane-wave PAW DFT in VASP 6.6.1, with the potentials In_d, Ga_d_GW, Zn, O and H, at 450 eV, in a periodic amorphous cell of about 72 metal atoms, made self-consistent at the one k-point (¼, ¼, ¼). Each run begins with a rough one in PBEsol, which in a charged cell gives a BRMIX warning, as it starts from neutral atoms. Every run is a single point at a structure that r²SCAN relaxed in our DFT code, in a cell that a learned potential had quenched. A defect's structure is a minimum from a search about one site. It needn't be the lowest there, nor its charge the stable one. The cell has one defect for about 100 O, and a uniform background cancels any charge. Its O are matched to the perfect film's by the least movement, which also names any vacant site, and a distance from the defect is from the nearest of that site and its H. r²SCAN and LAK are meta-GGAs, and HSE06 is a screened hybrid. A hyperfine coupling, as ESR or ENDOR sees it, is between the cell's one unpaired electron and a nucleus, with the atoms at rest, scalar relativity and no spin–orbit coupling. It has an isotropic (Fermi contact) part and a dipolar one, and its principal values include both. The core's polarisation is included for O, and left out for the metals. The nuclear g-factors are 5.586 for ¹H, −0.758 for ¹⁷O, 1.231 for ¹¹⁵In, 1.344 for ⁶⁹Ga and 0.350 for ⁶⁷Zn, from PySCF's table. An atom's spin is that within its own sphere, so the atoms' spins add up to less than one, and H's small sphere holds only about 37% of a neutral H atom's. The spread is the share of the atoms over which the spin lies, by the participation ratio of their spins' sizes. The pattern's standard deviation is that in field of all the ESR lines together, resolved splittings included, from the couplings of all the cell's In, Ga and H, taken as those isotopes, over all directions, at a g of 2 and in a much greater field. It isn't one line's width, and where one nucleus gives most of it, ESR may see separate lines. In, Ga and Zn count as bonded to O within 2.65, 2.35 and 2.5 Å, and to H within 2.45, 2.2 and 2.25, and H to O within 1.3.", "film's_making": "The film is modelled by 8 cubic, periodic and stoichiometric cells of 168 atoms, with no surface and no hydrogen of their own. A learned potential cooled each from a melt, at 10 K/ps from 1,900 to 700 K, at no pressure. r²SCAN relaxed the cells to zero pressure, though a cube keeps a shear stress of about 1 GPa, and aged them: it put a vacancy (neutral, and +2) or a proton at each O, or a hydride beside each metal atom, relaxed, undid that and relaxed again, and kept any form that was over 0.04 eV lower with no O–O or metal–metal bond. A wider search can still find lower ones. A sputtered or ALD film isn't made so, and its structure may differ.", "known_errors": "Such a form is almost never the stable one, and many sites have none. Of about 2,100, 99% lay over the mean of the two neighbouring charges in HSE06, and a neutral H atom by 1.7 to 3.2 eV. In eight small radicals in r²SCAN, each element's largest principal values were on average within 3% of those of PySCF with all electrons. In another, whose spin lies in a p orbital of O, r²SCAN's isotropic part there was 50% too large, and HSE06's 4%. At a Zn with spin in its d shell, the core's term that is left out can exceed the isotropic coupling. In six defects' cells in r²SCAN, four k-points moved the largest isotropic coupling by at most 3%, though in three the gap closed, so a larger cell, which wasn't tried, might not hold the electron so. LAK's and HSE06's values are at r²SCAN's structure, and would differ at their own. No second code has repeated a film.", "lab_check": "Against the largest principal values at ten nuclei, of interstitial Zn in ZnSe, H in CaF₂, muonium in MgO and the radicals ZnH, GaO and InO, HSE06's median miss was 5%, with eight within 30%, which passes our bars of 15% and three quarters. r²SCAN's was 5%, and LAK's 6%. But the only Ga and In among them, in GaO and InO, were 46 and 68% too small in HSE06, 30 and 44% in r²SCAN, and 10 and 12% in LAK. We found no measured coupling of a vacancy, or in a film.", "series": "Hyperfine couplings: single H atoms in oxygen vacancies in amorphous In–Ga–Zn oxide (In:Ga:Zn = 1:3:2)", "cell": {"name": "cell 7, site 104", "atoms_with_no_defect": "In12 Ga36 Zn24 O96", "side_Å": 12.93, "film's_density_g/cm³": 5.48}, "charge": "0", "hydrogen_is": "H on metal", "metals_about_the_vacant_site_in_the_perfect_film": "Ga2Zn", "atoms_within_4_Å_of_the_defect_or_described_below,_by_their_numbers_in_this_cell,_xyz_in_Å": "the vacant site: 0.38 0.66 -0.47; H 167: 0.00 0.00 0.00; Ga 32: 1.72 -0.12 0.06; Zn 56: -1.59 0.21 0.51; Ga 37: 1.37 1.62 -1.84; O 72: 1.64 -1.98 0.19; O 91: 2.22 0.75 1.58; O 76: -0.05 2.62 -2.52; O 103: -1.38 1.49 2.02; O 161: -2.43 1.27 -0.87; O 116: -2.38 -1.46 0.90; O 137: 3.37 0.01 -0.89; O 166: 1.81 0.62 -3.33; Ga 13: -1.75 2.74 -1.71; O 121: 2.79 2.66 -1.28; O 96: -0.76 -2.90 -1.31; Ga 42: -0.72 3.12 1.42; Ga 46: -1.55 -2.95 0.35; Ga 43: 1.04 -2.99 -1.25; O 108: 1.05 3.46 1.59; O 128: -1.34 3.81 -0.22; Zn 65: 1.26 -2.89 1.89; Zn 66: 2.78 2.69 1.58; Zn 53: 3.08 -0.68 -2.79; Ga 27: 2.91 4.31 -2.07", "about_this_form": ["A wider search in r²SCAN has since found a lower form at this site and charge."], "electrons": "one more than O²⁻, OH⁻, H⁻ and H₂ need", "spin's_spread": {"r²SCAN": 0.038, "LAK": 0.037, "HSE06": 0.035}, "atom_with_the_most_spin_in_its_sphere": {"r²SCAN": "Ga 37", "LAK": "Ga 37", "HSE06": "Ga 37"}, "nuclei,_which_are_any_H_and_the_atoms_with_the_most_spin_or_contact_density": [{"nucleus": "¹H of atom 167", "neighbours_(and_how_many_O_each_metal_has)": "Zn at 1.68 Å (3 O), Ga at 1.73 Å (3 O); nearest O at 2.58 and 2.83 Å", "spin_in_s,_p_and_d": {"r²SCAN": "0.059 0.002 0.000", "LAK": "0.056 0.002 0.000", "HSE06": "0.056 0.002 0.000"}, "isotropic_coupling_MHz": {"r²SCAN": 234, "LAK": 223, "HSE06": 220}, "principal_values_MHz": {"r²SCAN": [229, 231, 244], "LAK": [218, 219, 233], "HSE06": [214, 215, 230]}}, {"nucleus": "⁶⁹Ga of atom 37", "neighbours": "O at 1.84, 1.85 and 1.87 Å; nearest metal Ga at 2.59 Å", "from_the_defect_Å": 1.94, "in_the_perfect_film": "O at 1.84, 1.84, 1.84 and 1.85 Å; nearest metal Ga at 2.85 Å", "moved_from_there_Å": 0.2, "spin_in_s,_p_and_d": {"r²SCAN": "0.112 0.115 0.008", "LAK": "0.118 0.120 0.007", "HSE06": "0.115 0.119 0.011"}, "isotropic_coupling_MHz": {"r²SCAN": 2181, "LAK": 2286, "HSE06": 2214}, "principal_values_MHz": {"r²SCAN": [2106, 2108, 2327], "LAK": [2205, 2207, 2446], "HSE06": [2136, 2138, 2367]}}, {"nucleus": "¹⁷O of atom 137", "neighbours_(and_how_many_O_each_metal_has)": "Ga at 1.90 Å (3 O), Ga at 1.92 Å (5 O), Zn at 2.04 Å (4 O)", "from_the_defect_Å": 3.08, "in_the_perfect_film": "Ga at 1.84 Å (4 O), Ga at 1.90 Å (5 O), Zn at 2.00 Å (4 O)", "moved_from_there_Å": 0.11, "spin_in_s,_p_and_d": {"r²SCAN": "0.006 0.082 0.000", "LAK": "0.006 0.081 0.000", "HSE06": "0.006 0.082 0.000"}, "isotropic_coupling_MHz": {"r²SCAN": -49.2, "LAK": -52.1, "HSE06": -48.8}, "principal_values_MHz": {"r²SCAN": [-32.5, -32.8, -82.2], "LAK": [-36.6, -36.9, -82.8], "HSE06": [-32.1, -32.2, -82.2]}}, {"nucleus": "⁶⁹Ga of atom 32", "neighbours": "O at 1.82, 1.87 and 1.90 Å; H at 1.73 Å; nearest metal Ga at 2.59 Å", "from_the_defect_Å": 1.63, "in_the_perfect_film": "O at 1.80, 1.83, 1.84 and 1.85 Å; nearest metal Ga at 2.85 Å", "moved_from_there_Å": 0.24, "spin_in_s,_p_and_d": {"r²SCAN": "0.008 0.027 0.023", "LAK": "0.006 0.028 0.023", "HSE06": "0.010 0.032 0.024"}, "isotropic_coupling_MHz": {"r²SCAN": 140, "LAK": 101, "HSE06": 174}, "principal_values_MHz": {"r²SCAN": [110, 113, 196], "LAK": [70, 72, 163], "HSE06": [142, 145, 234]}}, {"nucleus": "⁶⁷Zn of atom 56", "neighbours": "O at 1.89, 1.94 and 1.99 Å; H at 1.68 Å; nearest metal Ga at 3.16 Å", "from_the_defect_Å": 1.68, "in_the_perfect_film": "O at 1.91, 1.97, 1.99 and 2.03 Å; nearest metal Ga at 3.10 Å", "moved_from_there_Å": 0.32, "spin_in_s,_p_and_d": {"r²SCAN": "0.017 0.027 0.014", "LAK": "0.017 0.027 0.013", "HSE06": "0.018 0.027 0.011"}, "isotropic_coupling_MHz": {"r²SCAN": 76.9, "LAK": 71.4, "HSE06": 75.5}, "principal_values_MHz": {"r²SCAN": [69.6, 71.5, 89.5], "LAK": [64.4, 66.2, 83.7], "HSE06": [68.9, 70.3, 87.2]}}, {"nucleus": "¹⁷O of atom 121", "neighbours_(and_how_many_O_each_metal_has)": "Ga at 1.84 Å (4 O), Ga at 1.84 Å (3 O), Ga at 2.03 Å (5 O)", "from_the_defect_Å": 3.23, "in_the_perfect_film": "Ga at 1.84 Å (4 O), Ga at 1.84 Å (4 O), Ga at 2.08 Å (5 O)", "moved_from_there_Å": 0.18, "spin_in_s,_p_and_d": {"r²SCAN": "0.006 0.044 0.000", "LAK": "0.006 0.047 0.000", "HSE06": "0.006 0.043 0.000"}, "isotropic_coupling_MHz": {"r²SCAN": -53.0, "LAK": -54.4, "HSE06": -52.0}, "principal_values_MHz": {"r²SCAN": [-43.7, -44.0, -71.4], "LAK": [-45.2, -45.4, -72.6], "HSE06": [-42.7, -43.0, -70.4]}}, {"nucleus": "⁶⁹Ga of atom 27", "neighbours": "O at 1.81, 1.84, 1.86 and 1.87 Å; nearest metal Ga at 3.11 Å", "from_the_defect_Å": 4.71, "in_the_perfect_film": "O at 1.81, 1.84, 1.86 and 1.88 Å; nearest metal Ga at 3.08 Å", "moved_from_there_Å": 0.1, "spin_in_s,_p_and_d": {"r²SCAN": "0.003 0.002 0.001", "LAK": "0.002 0.002 0.001", "HSE06": "0.002 0.003 0.001"}, "isotropic_coupling_MHz": {"r²SCAN": 49.6, "LAK": 43.0, "HSE06": 41.6}, "principal_values_MHz": {"r²SCAN": [47.1, 47.7, 54.0], "LAK": [40.4, 40.9, 47.6], "HSE06": [39.1, 39.7, 46.0]}}], "ESR_pattern's_standard_deviation_mT": {"whole": {"r²SCAN": 87.7, "LAK": 91.7, "HSE06": 89.0}, "without_the_nucleus_that_adds_most": {"r²SCAN": 9.1, "LAK": 7.4, "HSE06": 9.2}}, "run_times": ["r²SCAN single point with spin, and hyperfine couplings, in VASP (168 atoms): 2,567 s on 16 vCPUs (AMD EPYC).", "LAK single point with spin, and hyperfine couplings, in VASP (168 atoms): 1,451 s on 16 vCPUs (Intel Xeon).", "HSE06 single point with spin, and hyperfine couplings, in VASP (168 atoms): 4,577 s on 32 vCPUs (AMD EPYC)."]}